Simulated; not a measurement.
{"formula": "BaCa2LaCo", "space_group": "P4/mmm", "property": "magnetocrystalline anisotropy and orbital moments", "method": {"name": "r²SCAN with spin–orbit coupling, in the projected form, by second variation, summed by tetrahedra", "program": "dft", "known_error": "On 20 ferromagnetic metals in our tests, given their measured structures and orders, it had the measured easy direction for 16 and the anisotropy constant within a factor of two for 10, but another order can reverse its sign. r²SCAN has no unique form for spins that can tilt. On 60 random magnets with small cells, in the DFT code but with smearing, older PAW data and coarser k-meshes, the spin–orbit part in its multicollinear form, which we trust less, differed from the projected form's by a median of 21%, and had the other sign for 6. In the projected form, second variation came within 10% of self-consistent runs for 56 of the 58 of those that had both."}, "notes": ["In the calculated order, spins are opposed in all of the Co–Co pairs at 5.26 Å and in none at 5.95 Å. The real crystal's pattern can be another.", "The anisotropy is for 0 K, and includes the dipolar energy. We haven't tested the orbital moments against measurements.", "The remaining notes are on the crystal's structure and ground state.", "r²SCAN can give a metal moments that are too large, or that the real one lacks, and can choose the wrong order."], "caution": "The crystal's structure or ground state is in some doubt; see the notes after the results.", "values": {"anisotropy_constant_MJ_per_m3": -0.13, "anisotropy_energy_meV_per_magnetic_atom": -0.15, "easy_plane_at_right_angles_to": "c", "direction_is_clear_of_the_k_point_error": true, "orbital_moments_μB": {"spins along c": {"Ba": 0.0, "La": -0.004, "Co": 0.07}, "spins along a": {"Ba": -0.005, "La": 0.003, "Co": 0.052}}}, "structure": {"cell": {"a": 5.95, "c": 5.264}, "sites": [["Ba", "1a", 0, 0, 0], ["Ca", "2e", 0, 0.5, 0.5], ["La", "1c", 0.5, 0.5, 0], ["Co", "1d", 0.5, 0.5, 0.5]], "relaxed_in": "r²SCAN", "starting_structure": "a calculated one from the Alexandria database"}, "ground_state": {"method": "r²SCAN", "program": "dft", "energy_above_hull_meV_per_atom": null, "magnetic_order": "ferrimagnetic", "kind_of_order_is_decided_in_this_method": false}, "notes_on_the_results": {"notes": ["Spin–orbit coupling is added to the collinear state by second variation. In r²SCAN the spin moments within atomic spheres are Ba 0.11; Ca 0.10 and −0.06; Co 1.26 and −1.08 μB.", "The spins lie in the plane at right angles to c. Along c they cost 0.146 meV per magnetic atom more, so K = −0.125 MJ/m³, to within about 0.004 from the k-points and how they are summed.", "In meV per magnetic atom, the energy along a less that along c is made of −0.147 from spin–orbit coupling in second variation with smearing, +0.002 from removing the smearing and +0.000 from the dipolar fields between the atoms (without a sample's shape). Half the change in each element's spin–orbit energy is Ba +0.004, Ca +0.046, La −0.183, Co −0.013. That splits what two elements cause together equally between them, and would add up to the first part if second order were exact.", "Orbital moments are means over a site's atoms, projected on orthogonalised (Löwdin) atomic orbitals, in second variation, and positive where parallel to the atom's spin.", "The dipolar part is summed over the spin density of the run without spin–orbit coupling. It leaves out each atom's field on itself, taking an atom to be all the points that lie nearest to it.", "In its projected form, r²SCAN sees the spin density only along the direction that is being tested, so a tilt of the spins away from that direction has no exchange field.", "The finest k-mesh has 1,024 points. The directions' energies are summed on it by tetrahedra, which have no smearing but converge more slowly with the k-mesh. The density, the spin and orbital moments and the elements' shares have a Gaussian smearing of 0.1 eV. The PAW data and the cutoff, of 561 eV, are the defaults of the DFT code.", "The remaining notes are on the crystal's structure and ground state.", "The magnetic order is undecided, since the lowest states are too close to rank with confidence.", "In its magnetic order, a distortion shifts atoms by up to 0.02 Å, which is averaged out in the structure that is given.", "The energy above the hull isn't given."]}, "run_times": {"this_property": ["r²SCAN single point (10 atoms, 128 k-points, spin-polarised): 2.5 min on 4 vCPUs (Intel Xeon).", "NumPy and SciPy, dipolar sum over the spin density: 15 s on 4 vCPUs (Intel Xeon).", "r²SCAN single point with force-theorem magnetic anisotropy, continued from the converged state, 2 runs (10 atoms, 128 k-points, spin-polarised): 2.2 min and 6.0 min (1,024-point k-mesh for the non-self-consistent bands) on 4 vCPUs (Intel Xeon).", "Together these used 44 vCPU-minutes."]}}